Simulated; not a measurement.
{"material": "amorphous Si₄₉H₃₅C₁₆ at 2.023 g/cm³", "family": "covalent amorphous films", "design": {"base": "Si", "second": "C", "second_percent": 16, "third": "H", "third_percent": 35, "fourth": null, "fourth_percent": 0, "packing": 92}, "nominal_atomic_percent": {"C": 16.0, "H": 35.0, "Si": 49.0}, "method": "Learned potentials (NEPs) cooled 6 melts of about 131 atoms (starting temperature 2800 to 3300 K) at 6.2 to 29 K/ps, at the design's density. Of several coolings of each, the amorphous one of lowest energy was annealed by the learned potential PET-MAD. The amorphous ones were 6 from NEP89. r²SCAN+rVV10 then relaxed each glass's atoms at 0 K. Springs hindered gas molecules from forming while it was hot, and where there is Si they also hinder any O from bonding to C or H. The density is an input. So fast a quench leaves far more dangling bonds than a real film has, and the composition may really crystallise or unmix. VASP then calculated the cells in r²SCAN+rVV10 at one k-point, without spin. A cell counts as relaxed if no force is over 0.15 eV/Å. A learned potential proposes how the ions follow a strain or a field, and directions in which it slides are pinned. That can leave one cell's modulus a fifth too high. The moduli are Voigt's averages, an upper bound. Neighbours are counted within 0.4 Å of the sum of their covalent radii but not across four-membered rings, and their means are over the atoms other than hydrogen. The mean bond length averages each kind of bond's median, and leaves out bonds to hydrogen. The formation energy is from the elements' crystals and molecules, whose runs had their own cutoff and k-meshes, with no correction. The electrons' responses are plain r²SCAN's. The spectrum is of independent electrons on a finer mesh, with the empty bands raised by HSE06's shift. The index is at 633 nm, from ε∞ in a finite field, with that spectrum's dispersion. A defect's absorption can pull a cell's index below √ε∞.", "check_against_measurements": {"summary": "Against measurements on deposited films, at their measured densities, this method's mean error, and its root-mean-square error in a change, were: Young's modulus 15% high and 31% (9 cases, and 4 with no value); index 31% high and 76% (10 cases, and 7 with no value); dielectric constant κ 4% low and 23% (13 cases, and 1 with no value). Over amorphous materials of all sorts, they were 1% high and 2% for 50 bond lengths, and 1% high and 13% for 53 coordination numbers. The index did no better than predicting no change. No formation energy or thermal conductivity was compared.", "properties": {"Young's modulus": {"bar": "missed, with an error in a change of 31%, against a bar of 22% and 143% for predicting no change", "least_change_taken_as_resolved": "37%"}, "dielectric constant κ": {"bar": "missed, with an error in a change of 23%, against a bar of 15% and 40% for predicting no change", "least_change_taken_as_resolved": "27%"}, "mean bond length": {"bar": "missed, with an error in a change of 2.7% among films, against a bar of 2% and 22% for predicting no change", "least_change_taken_as_resolved": "4%"}, "mean coordination number": {"bar": "missed, with an error in a change of 13% (15% among films), against a bar of 10% and 69% for predicting no change", "least_change_taken_as_resolved": "17%"}}, "failed": {"refractive index": "an error in a change of 76%, against a bar of 3.5% and 18% for predicting no change"}}, "caution": "Some of these results are doubtful; see the notes after them.", "density_g_per_cm3": {"mean": 2.023, "standard_error": 0.0, "cells": 5}, "youngs_modulus_gpa": {"mean": 73.706, "standard_error": 3.573, "cells": 5}, "mean_coordination": {"mean": 3.953, "standard_error": 0.013, "cells": 5}, "mean_bond_length_angstrom": {"mean": 2.212, "standard_error": 0.002, "cells": 5}, "formation_energy_ev_per_atom": {"mean": 0.131, "standard_error": 0.009, "cells": 5}, "pressure_gpa": {"mean": 2.337, "standard_error": 0.292, "cells": 5}, "reuss_lower_bound_on_youngs_modulus_gpa": 67.03, "neighbours": {"C": {"C": {"number": 0.8, "median_distance_angstrom": 1.525}, "H": {"number": 1.743, "median_distance_angstrom": 1.094}, "Si": {"number": 1.324, "median_distance_angstrom": 1.888}}, "H": {"C": {"number": 0.796, "median_distance_angstrom": 1.094}, "Si": {"number": 0.204, "median_distance_angstrom": 1.487}}, "Si": {"C": {"number": 0.433, "median_distance_angstrom": 1.888}, "H": {"number": 0.146, "median_distance_angstrom": 1.487}, "Si": {"number": 3.402, "median_distance_angstrom": 2.348}}}, "notes_on_the_results": {"known_limit": "A later test found that the cells of amorphous Si₄₉H₃₅C₁₆ at 2.023 g/cm³ (a packing of 92) have partly unmixed. On average, Si is 89% of the atoms in a cell's richer half and 23% in the other, where a random mix would give about 56% and 41%. The means over the cells may therefore depend on their size, and needn't be a uniform film's. ", "remarks": ["At this density 1 of the 6 melts ended with a large hole, or with no network that runs through the cell in all three directions, and is left out.", "Cell 3 gave no response to a field. Its ε∞ was very uneven or far too large, as a level in the gap can make it, and is left out.", "Cell 4 gave no response to a field. Its gap in r²SCAN is under 0.25 eV, which is too narrow for a finite field.", "The cells together hold free molecules, which a real film might lose: 1 C2H6, 6 CH4.", "HSE06's highest filled and lowest empty levels at Γ, which may be a defect's, lie 1.01, 0.61, 0.17 eV apart in the cells. It puts the six levels on each side of the gap 0.38 eV further apart, on average, than r²SCAN does."]}, "run_times": ["melt and quenches on learned NEPs in LAMMPS, and an anneal on PET-MAD-S 1.6, 6 runs (131 to 132 atoms): 3,554 to 7,071 s each on 4 vCPUs (AMD EPYC, Intel Xeon).", "r²SCAN+rVV10 relaxation in VASP, 5 runs (131 to 132 atoms): 585 to 1,857 s each on 16 vCPUs (AMD EPYC, Intel Xeon).", "r²SCAN response to a field in VASP, 2 runs (131 atoms): 1,865 to 2,813 s each on 16 vCPUs (AMD EPYC).", "r²SCAN+rVV10 force constants in VASP, 2 runs (131 atoms): 750 to 1,275 s each on 16 vCPUs (AMD EPYC).", "r²SCAN+rVV10 elastic constants in VASP, 5 runs (131 to 132 atoms): 736 to 1,734 s each on 16 vCPUs (AMD EPYC, Intel Xeon).", "HSE06 levels in VASP, 3 runs (131 to 132 atoms): 124 to 569 s each on 16 vCPUs (AMD EPYC).", "r²SCAN optical spectrum in VASP, 3 runs (131 to 132 atoms): 428 to 763 s each on 16 vCPUs (AMD EPYC, Intel Xeon).", "r²SCAN response to a field in VASP, with no result: 87 s on 16 vCPUs (Intel Xeon)."]}